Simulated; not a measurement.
{"formula": "ZrO2", "space_group": "P4_2/nmc", "property": "core-level shift in X-ray photoemission", "of": {"line": "O 1s", "reference": "IrO₂, in space group 136"}, "method": {"name": "r²SCAN without spin–orbit coupling, with a core electron taken out of one atom in a supercell of 48 atoms, and the valence electrons relaxed (ΔSCF). Our own script subtracts the reference crystal's result", "program": "VASP 6.6.1, with our DFT code and pydefect 0.10.1 for a charged supercell's images", "known_error": "In our tests on 16 lines of oxides with a gap, 11 shifts were 0.4 to 1.5 eV above the measured ones, by 1.1 on average, and the others, which were Ti's and those of the narrow-gap Bi₂O₂Se, were up to 0.8 below them."}, "notes": ["The hole leaves the supercell charged. The screening part includes a correction of +0.50 eV for its periodic images, with the electrons' permittivity of 4.7 to 5.3 that our DFT code gives in r²SCAN.", "Counted from the valence band's top, as the known error's measurements of such crystals are too, a shift tells as much of that top as of the atom's charge. Counted from the Fermi level, as most spectra are, the line would lie higher by up to that top's real distance from the conduction band. The top is r²SCAN's, whose error differs between kinds of state, so a small shift between two crystals with unlike tops may be the functional's.", "A positive shift is a higher binding energy than the reference's. The initial-state part is from the level's depth in the ground state, and the screening part is positive where the hole is screened less well than in the reference. Satellites, vibrations and surfaces are left out.", "The level's depth is from the crystal's own cell, and the screening part from two runs of the supercell with the same settings, with the hole and without. There the hole's atom is a species of its own, and the others may have softer PAW files.", "The reference was calculated at its measured structure.", "The remaining notes are on the crystal's structure and ground state.", "The gap in r²SCAN is typically 20 to 30% too narrow, by our tests."], "structure": {"origin_choice": 2, "cell": {"a": 3.601, "c": 5.228}, "sites": [["Zr", "2a", 0.75, 0.25, 0.75], ["O", "4d", 0.25, 0.25, 0.0532]], "relaxed_in": "r²SCAN", "starting_structure": "a calculated one from the Materials Project"}, "values": {"binding_energy_from_the_valence_band_top_eV": 527.61, "binding_energy_shift_eV": -2.39, "initial_state_part_eV": -3.85, "screening_part_eV": 1.46, "counted_from": "the valence band's top", "reference_counted_from": "the Fermi level"}, "ground_state": {"method": "r²SCAN", "program": "our DFT code", "energy_above_hull_meV_per_atom": 27, "magnetic_order": "none"}, "notes_on_the_results": {"notes": ["The remaining notes are on the crystal's structure and ground state.", "The crystal lies 27 meV per atom above another structure of this formula, a measured one (COD 2300296) in space group P2_1/c."]}, "run_times": {"this_property": ["Our DFT code, r²SCAN DFPT permittivity and Born charges with their ground state (6 atoms, 150 k-points, further k-points of its own for the field's response): 7 s on 4 vCPUs (AMD EPYC).", "pydefect, image-charge correction: 2 s on 4 vCPUs (AMD EPYC).", "Its runs, timed or not, include those on its reference."]}}